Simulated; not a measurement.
{"formula": "Er2SiO5", "space_group": "P2_1/c", "property": "Bader charges", "method": {"name": "r²SCAN, with Bader's analysis of the density", "program": "our DFT code", "known_error": "In our tests on ten compounds of lanthanides with 4f in the core, our DFT code's charge on the lanthanide was 0.03 to 0.08 e higher than VASP's, and no other element's differed by more."}, "notes": ["Sites are numbered by element in the order of the structure's list, and are given only where an element's atoms differ by 0.05 e or more.", "A Bader charge is not an oxidation state: in a salt it's usually smaller, and in an alloy it also counts how the atoms share the space.", "Our own script averages the atoms' charges, and gives any maximum of the density on a bond between two like atoms of a non-metal or metalloid to those atoms.", "The remaining notes are on the crystal's structure and ground state.", "A real form can lie above another if it is made at high pressure or temperature. DFT can also misrank two forms, as r²SCAN puts rutile above anatase, and hcp Co above bcc.", "Er is calculated as trivalent, with its 4f electrons held in the core, so their moment and levels are left out. Its PAW file is pslibrary's, regenerated with an added f projector that was set by agreement with VASP.", "The gap in r²SCAN is usually too narrow, but the 4f levels that are left out, above all Pr's and Tb's, can really lie inside a wide gap, and make the real one narrower still."], "structure": {"cell": {"a": 8.989, "b": 6.757, "c": 6.625, "beta": 105.17}, "sites": [["Er", "4e", 0.0292, 0.1242, 0.2318], ["Er", "4e", 0.371, 0.1389, 0.0495], ["Si", "4e", 0.2992, 0.5905, 0.0224], ["O", "4e", 0.1131, 0.1187, 0.9365], ["O", "4e", 0.114, 0.6371, 0.9894], ["O", "4e", 0.2905, 0.0704, 0.3314], ["O", "4e", 0.3734, 0.0536, 0.7189], ["O", "4e", 0.3953, 0.7124, 0.5151]], "relaxed_in": "r²SCAN", "starting_structure": "a measured one from the Crystallography Open Database"}, "values": {"mean_charges_e": {"Er": 2.24, "Si": 3.31, "O": -1.56}, "charges_of_unlike_sites_e": {"Er1": 2.21, "Er2": 2.26, "O1": -1.42, "O2": -1.6, "O3": -1.57, "O4": -1.59, "O5": -1.6}, "mean_basin_volumes_Å3": {"Er": 12.4, "Si": 2.8, "O": 13.9}}, "ground_state": {"method": "r²SCAN", "program": "our DFT code", "energy_above_hull_meV_per_atom": 14, "magnetic_order_without_4f_moments": "none"}, "notes_on_the_results": {"notes": ["The remaining notes are on the crystal's structure and ground state.", "The crystal lies 14 meV per atom above another structure of this formula, one from the Materials Project in space group C2/c."]}, "run_times": {"this_property": ["Our DFT code, r²SCAN single point with Bader charges (32 atoms, 96 k-points): 18 s on 16 vCPUs (AMD EPYC)."]}}